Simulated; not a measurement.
{"formula": "BiScSbO6", "space_group": "P-31c", "property": "optical response and colour of a metal", "method": {"name": "r²SCAN", "program": "dft", "known_error": "In our tests on 21 metals, its reflectance near 633 nm missed the measured one by 4 percentage points in the median, but by 19 to 28 in copper, TiN and AuAl₂, and in an earlier test by 38 in VN."}, "notes": ["The spectrum is that of independent particles, without local fields or spin–orbit coupling. The free electrons' damping isn't calculated, but taken as 0.1 eV. The transitions between bands are smeared by 0.1 eV, and their lifetimes, which would smooth peaks and dips, are left out.", "A reflectance is a flat surface's at normal incidence, and the colour is that of its mirror reflection in daylight. They and ε are means over polarisations. The film is free-standing and has that mean ε, and the sunlight is AM1.5G. The sphere is far smaller than the wavelength, and a value for a range is a mean over photon energy. The dip is the lowest clear local minimum from 390 to 750 nm, and its place is only rough.", "The lowest plasmon is taken as the first energy at which ε₁ rises through zero with an ε₂ under 2, or under 5 if that zero is sharp. The strongest peak of energy loss can lie far higher.", "The remaining notes are on the crystal's structure and ground state.", "By the formula's charges, its Bi or Sb has a partly filled s shell, so in the real crystal those ions may split into two valences and open a gap. In our tests BaBiO₃, SrBiO₃ and BiO₂ were metals with one Bi site, but had gaps in lower forms with two."], "values": {"unscreened_plasma_energy_of_free_electrons_eV": 2.04, "least_unscreened_plasma_energy_over_polarisations_eV": 1.74, "polarisation_of_plasmon_and_onset": "along c", "lowest_plasmon_eV": 1.08, "interband_onset_eV": null, "width_of_clear_window_above_plasmon_eV": 0.0, "reflectance_percent": {"450 nm": 16, "550 nm": 20, "633 nm": 16, "650 nm": 16}, "permittivity_at_633_nm": {"ε1": 4.9, "ε2": 1.9}, "dip_in_reflectance": {"wavelength_nm": 400, "reflectance_percent": 9}, "interband_ε2": {"0.5 eV": 0.41, "0.75 eV": 0.05, "1 eV": 0.5, "1.25 eV": 1.4, "1.5 eV": 1.3, "2 eV": 1.9, "3 eV": 1.5, "5 eV": 2.0}, "colour_CIELAB": {"L*": 51, "a*": -10, "b*": 6, "C*": 12}, "sunlight_absorbed_by_an_opaque_piece_percent": 78, "daylight_through_a_10_nm_film_percent": 70, "width_of_hyperbolic_range_eV": 0.09, "absorption_of_a_small_sphere_in_water_um2_per_um3": {"400 to 700 nm": 12, "700 to 1350 nm": 6.1}, "mean_interband_ε2_from_800_to_2500_nm": 0.74}, "structure": {"cell": {"a": 5.361, "c": 9.352}, "sites": [["Bi", "2b", 0, 0, 0], ["Sc", "2c", "1/3", "2/3", 0.25], ["Sb", "2d", "2/3", "1/3", 0.25], ["O", "12i", 0.0158, 0.3609, 0.6351]], "relaxed_in": "r²SCAN", "starting_structure": "a calculated one from the Alexandria database"}, "ground_state": {"method": "r²SCAN", "program": "dft", "energy_above_hull_meV_per_atom": 108, "magnetic_order": "none"}, "notes_on_the_results": {"notes": ["The free electrons' plasma energy is 2.04 eV (1.7 across c and 2.5 along c). The plasmon is given for light polarised along c, where the crystal conducts best. With the transitions between bands, the lowest plasmon lies at 1.08 eV, where that polarisation's ε₁ rises through zero and ε₂, with the free electrons' part, is 1.9. By axis, the lowest plasmons are: 0.86 eV across c and 1.08 eV along c.", "Up to 8 eV, the mean ε₂ of the transitions between bands has local peaks of 4.3 at 2.5 eV, 2.1 at 4.1 eV and 4.4 at 6.0 eV. For light polarised along c, the ε₂ of the transitions between bands is already over 1 at 0.3 eV, the lowest energy that is looked at, so no onset is given. But it falls under 1 higher up. Counting only energies below 5 eV, it stays there longest from 0.39 eV, and that stretch ends at 1.04 eV. It is over 1 at the plasmon, so no clear window, in which it would stay under 1, opens there.", "At 633 nm, depending on the polarisation, it reflects 18% across c and 13% along c, a contrast of 5 points.", "Between 0.5 and 5 eV, a small sphere of it in water absorbs with its most prominent peak at 0.71 eV, where its cross-section for each volume is 57 μm² per μm³ and ε is −3.5 + 0.91i for the polarisation that absorbs most. The sphere's plasmon needs ε₁ near −3.5 and a small ε₂.", "From 0.89 eV to 0.98 eV the crystal is hyperbolic: ε₁ is negative for one polarisation and positive for another, and in both larger in size than ε₂. The loss matters least at 0.93 eV, where ε is 1.2 + 0.51i across c and −2.4 + 1.0i along c. Its lower end is set by the positive ε₁, and just beyond it ε is 0.37 + 0.49i across c. Its upper end is set by the negative ε₁, and just beyond it ε is −1.1 + 1.2i along c."]}, "run_times": {"this_property": ["r²SCAN single point with independent-particle optics (18 atoms, 320 k-points, 162 bands, k·p interpolation between the k-points): 3.0 min on 4 vCPUs (Intel Xeon)."]}}